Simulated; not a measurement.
{"formula": "Ba3ZnSi2", "space_group": "P2_1/c", "property": "band gap", "method": {"name": "HSE06, without phonons or spin–orbit coupling, but for the values that name the coupling", "program": "dft"}, "notes": ["HSE06's band edges were sought on its k-mesh, at points where the ground state's bands lie at or near their edges, and where its own levels pointed to a narrower gap. So a place that symmetry doesn't fix is usually taken from those bands, and is only rough.", "Coordinates of k are in the reciprocal axes of the conventional cell."], "structure": {"cell": {"a": 8.002, "b": 11.314, "c": 10.596, "beta": 109.53}, "sites": [["Ba", "4e", 0.2068, 0.0245, 0.3872], ["Ba", "4e", 0.2463, 0.0638, 0.9784], ["Ba", "4e", 0.29, 0.7234, 0.1869], ["Zn", "4e", 0.2177, 0.1786, 0.6729], ["Si", "4e", 0.0312, 0.7068, 0.3774], ["Si", "4e", 0.4487, 0.0455, 0.7259]], "relaxed_in": "r²SCAN", "starting_structure": "a calculated one from the Alexandria database"}, "values": {"band_gap_eV": 0.8, "gap_type": "indirect", "valence_top_at": "Γ", "conduction_bottom_at": "near k = (0.44, 0.17, −0.33)", "least_direct_gap_eV": 0.92, "least_direct_gap_at": "near k = (0.29, 0.04, −0.27)", "band_gap_with_spin_orbit_eV": 0.8}, "ground_state": {"method": "r²SCAN", "program": "dft", "energy_above_hull_meV_per_atom": 42, "band_gap_eV": 0.53, "magnetic_order": "none"}, "notes_on_the_results": {"notes": ["Spin–orbit coupling doesn't change the gap in r²SCAN on this structure, and so is taken not to change HSE06's."], "on_the_method": {"known_error": "In our tests on 27 semiconductors to which it gave under 1 eV, HSE06 missed the measured gap by 0.2 eV on average."}}, "run_times": {"this_property": ["HSE06 single point with band energies (24 atoms, 12 k-points, bands at 9 k-points): 64 s on 32 vCPUs (AMD EPYC).", "r²SCAN+SOC single point with band energies (24 atoms, 20 k-points, with a search for the band edges over many further k-points): 77 s on 16 vCPUs (AMD EPYC).", "Together these used 55 vCPU-minutes.", "Of these, the runs added for a study of the band edges with spin–orbit coupling (methods run: r²SCAN+SOC) used 21 vCPU-minutes.", "A calculation may also rest on runs that weren't added for it."]}}